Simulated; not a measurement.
{"formula": "Zn2SnO4", "space_group": "Cmmm", "property": "point defect", "of": {"defect": "Zn on Sn's site"}, "method": {"name": "r²SCAN supercell at one k-point, searched from several starting structures in PBEsol, corrected for its size, and set against HSE06's band edges", "program": "VASP 6.6.1, with our DFT code for the band edges and the permittivity, and pydefect 0.10.1 for the correction", "known_error": "This sort of defect wasn't checked systematically, but donors' levels deeper than 0.1 eV were 0.4 eV from measured ones on average, and anion vacancies' 0.6 eV, and localised holes were up to 0.8 eV too deep; formation energies were 0.5 eV off for Schottky and Frenkel pairs, nearly all in halides, and a like calculation of neutral oxygen vacancies was 0.8 eV off."}, "notes": ["Charges from 0 to −2 were calculated, in a supercell of 63 atoms whose images lie 9.5 Å apart. There, at one mean-value k-point, away from Γ, VASP relaxed ten defect structures with PBEsol, and then, with r²SCAN, the best at each charge that the defect held. A relaxation stops, often at its first step in the second functional, once it is predicted to gain under 4 meV more in the first or 8 meV in the second, and that gain is counted. One that runs out of steps may have up to 50 meV left. The size correction (after Kumagai and Oba) uses a static permittivity of 9 to 41 by axis.", "Each charge's spin was chosen at a k-point that splits degenerate levels, and in PBEsol unless another came close there, so a higher one may be the true one. Only the nearest neighbours are listed, so longer bonds may be left out. HSE06 often makes so wide a gap too narrow, by a few tenths of an eV or, in the widest, by over 2 eV, so levels may lie further from one edge or both than is given, and one just inside the true gap may be missed. The edges' error also passes into the formation energies of charged states, and of those with a shallow or localised carrier.", "The remaining notes are on the crystal's structure and ground state.", "The gap of an oxide of Zn, Cd, In or tetravalent Sn in r²SCAN is often half the real one."], "caution": "Some of these results are doubtful; see the notes after them.", "values": {"host_band_gap_eV": 2.48, "stable_charges": null, "transition_levels": [{"charges": "0/-1", "above_valence_band_eV": null, "below_conduction_band_eV": null}, {"charges": "-1/-2", "above_valence_band_eV": 1.57, "below_conduction_band_eV": 0.91, "kind": "hole localised at the defect"}], "formation_energy_with_fermi_level_at_valence_band_top_eV": {"0": null, "-1": 3.76, "-2": 5.33}, "formation_energy_with_fermi_level_in_mid_gap_eV": 2.51, "growth_for_these_energies": {"favours_the_defect": "most", "chemical_potentials_from_elements_at_0_K_eV": {"Zn": -2.17, "Sn": -3.41}, "in_equilibrium_with": ["the phases into which the crystal would decompose, in its place", "O₂ gas at 1000 K and 1 bar", "solid SnO₂ from the Materials Project", "solid ZnO from the Materials Project"]}, "opposite_growth": {"chemical_potentials_from_elements_at_0_K_eV": {"Zn": -0.47, "Sn": 0.0}, "in_equilibrium_with": ["the phases into which the crystal would decompose, in its place", "elemental Sn", "solid SnO₂ from the Materials Project", "solid ZnO from the Materials Project"], "adds_to_formation_energy_eV": 1.7}, "unpaired_electrons": {"0": 2, "-1": 1, "-2": 0}, "capture_of_a_carrier": {"charge_before": -1, "captures": "electron", "zero_phonon_line_eV": 0.91, "relaxation_energy_eV": 0.84, "mean_phonon_energy_meV": 42, "huang_rhys_factor": 19.7, "classical_barrier_to_nonradiative_capture_eV": 0.0, "emission_peak_if_radiative_eV": null, "emission_width_at_300_K_eV": null}}, "structure": {"cell": {"a": 5.701, "b": 8.912, "c": 3.222}, "sites": [["Zn", "4i", 0, 0.163, 0], ["Sn", "2c", 0.5, 0, 0.5], ["O", "4g", 0.2533, 0, 0], ["O", "4j", 0, 0.2759, 0.5]], "relaxed_in": "r²SCAN", "starting_structure": "a guess, made by putting other elements into another crystal's structure, and relaxing or resizing it with learned potentials"}, "ground_state": {"method": "r²SCAN", "program": "our DFT code", "energy_above_hull_meV_per_atom": 51, "magnetic_order": "none"}, "notes_on_the_results": {"notes": ["Aligned by the mean electrostatic potential, HSE06's valence-band top lies 0.89 eV below r²SCAN's, and its conduction-band bottom 0.27 eV above r²SCAN's, whose gap is 1.33 eV with the supercell's settings. These values leave out spin–orbit coupling, which hardly changes the ground state's gap. Unless it is said below, a deep level stays put while those edges move, so its depth changes by that edge's shift.", "The level (0/−1) isn't settled, since if the localised hole comes out too deep, it comes out too near the valence band. At the level (−1/−2) the hole is localised on a single O (one with 3 Zn neighbours). Its energy is taken from the orbital that it empties, in the distorted cell with that orbital filled, since r²SCAN would spread it out, and moves with the valence-band top from r²SCAN to HSE06.", "At a charge of −2, it has 6 O at 1.95 to 2.26 Å, where Sn had 6 O at 2.00 to 2.14 Å. At a charge of 0, with two unpaired electrons and 64% of the atoms' spin on two O, it has 6 O at 2.06 to 2.19 Å, where Sn had 6 O at 2.00 to 2.14 Å. At a charge of −1 the defect has the localised hole. 66% of its orbital is on one O, with 17% in all on two more O nearby. The first O's 3 bonds to Zn, of 1.86 to 1.95 Å, lengthen by between 0.05 and 0.13 Å. Farther out, two O at 2.93 Å move most, by 0.22 Å inwards.", "These energies put the crystal 51 meV per atom above its competing phases of other formulas, so it is taken as level with them, which narrows the chemical potentials' range or fixes them.", "At a charge of −1 the defect can capture an electron from the conduction-band bottom, which frees 0.91 eV. The atoms then move, by 2.3 amu^½ Å in mass-weighted distance, and give 0.84 eV to phonons, so the emission peaks at 0.08 eV. Of that relaxation, 0.34 eV is the correction for the cell's size, mostly for the ions' polarisation beyond it. The motion and its forces are only those within the cell. By the forces that set off that motion, the phonons' mean energy is 42 meV, and so the Huang–Rhys factor is 20. That makes the band 0.44 eV wide at half its height in the cold, and 0.54 eV at 300 K. The two states' parabolas cross 0.00 eV up, which is the classical barrier to capture without light. Any error in HSE06's gap passes into these energies. Stiff modes rule the phonons' mean energy, so the Huang–Rhys factor is a lower bound. By these energies so much of what the capture frees goes to phonons that it would hardly give light, so its peak and width are only for information. In our tests in GaN, this method's emission peaks were 0.15 to 0.9 eV too low.", "No run was made at a positive charge, since the search stops where PBEsol shows no level of the defect's own for more holes, so such a state isn't ruled out.", "This method gives each carrier all of its band edge's move from r²SCAN to HSE06, or none of it, though a carrier may really take a part. Carriers that several atoms near the defect share are given none, which may leave the calculated state too low at a charge of 0. So the energy at a charge of 0 turns on that, and isn't settled. That leaves the list of stable charges and the level (0/−1) unsettled.", "By this method a hole also traps itself in the perfect crystal, by 0.55 eV, so no more than the rest of its depth binds it to the defect.", "These numbers aren't settled, and are only for information. The charges that came out stable are 0, −1 and −2. With the Fermi level at the valence-band top, the formation energy came out at 2.53 eV at a charge of 0. Counted from the valence-band top, the runs put the level (0/−1) at 1.23 eV.", "O₂ is taken as no richer than at 1000 K and 1 bar, and all else is at 0 K. No growth is in equilibrium with so unstable a crystal. Its own atoms' chemical potentials are on average 0.05 eV higher than those that are used, and one element's may be many times that, which would shift the formation energies, but not the levels.", "The remaining notes are on the crystal's structure and ground state.", "Another structure of this formula, one from the Materials Project in space group Imma, lies 32 meV per atom below the crystal."]}, "run_times": {"this_property": ["Our DFT code, r²SCAN single point (7 atoms, 120 k-points): 4 s on 4 vCPUs (AMD EPYC).", "Our DFT code, HSE06 single point with band energies (7 atoms, 225 k-points, bands at 3 k-points): 39 s on 16 vCPUs (AMD EPYC).", "Our DFT code, r²SCAN single point with band energies (7 atoms, 250 k-points, bands at 4 k-points): 6 s on 4 vCPUs (AMD EPYC).", "Our DFT code, r²SCAN DFPT Γ-point phonons, permittivity and Born charges with their ground state (7 atoms, 288 k-points, further k-points of its own for the field's response): 37 s on 16 vCPUs (AMD EPYC).", "pydefect, finite-size charge corrections, 13 runs: 2 to 8 s each on 4 vCPUs (AMD EPYC), summing to 50 s.", "Its runs, timed or not, include those on the perfect crystal, and any on an element, but not those behind its hull of competing phases."]}}